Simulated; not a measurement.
{"film": "amorphous InGaZnO₄ of low density (4.75 g/cm³)", "defect": "one added H", "series": "Added H atoms in amorphous InGaZnO₄ of low density (4.75 g/cm³), from site to site", "method": "Plane-wave PAW DFT in our DFT code, at the one k-point (¼, ¼, ¼) and at the film's own fixed lattice. r²SCAN found the structures, with the middle of a smooth cutoff at 330 eV in the searches and then at 540 eV. HSE06, DD-PBE0 and HISS are single points at those structures, at 510 eV. DD-PBE0 has 1/ε∞ = 0.337 of exact exchange, by the film's calculated ε∞, and HISS is a double range-separated hybrid. An even number of electrons was relaxed without spin, and then tested for a lower magnetic state in r²SCAN, but in the hybrids only at saddles with a narrow gap. \"HSE06, relaxed\" is no single point, but has each structure converged again in HSE06. At each charge DFT relaxed starting structures about the site, and for a full shell that stayed there a learned potential proposed more. The lowest form at the site was taken, which needn't be the lowest in the cell. Where hops were searched, it then settled, step by step, into any lower minimum that it reaches with its electrons kept, either over less than 0.2 eV or, if that minimum is no hop away, by a way no higher than its lowest hop. Values are for the settled form unless they say otherwise. H was searched throughout one sphere, of radius 3.5 Å about an O, so its forms lie at different places. At +1 it's a hydroxyl. At −1 it was searched as H⁻ on metal, and separately as a hydroxyl beside two electrons that metals trap within 4.2 Å of the H, and a level takes the lower of those in each method unless it says otherwise. That second search mostly began by drawing two metals together as the O between them made way. It had no learned potential, hops or settling, so how fast its form arises is unknown, and charge 0 wasn't started from it. A hop moves an O or H by over 1.5 Å to another site, or changes what an H is bonded to. It keeps any trapped electrons at every minimum and saddle on its way, and in r²SCAN has a barrier back of at least 0.15 eV. Its barrier is r²SCAN's highest saddle over the start, with no zero-point energy or correction for images. Where it has several, those within 0.1 eV of that one were tested too, and some lower ones, as where its prefactor is large. Its rate adds the waiting time over any of them that lengthens the wait by a quarter or more in some method. An untested one may still be the slowest. A rate is along that one way, and counts no time in any minimum but the start. A hop's end may fall further. A single hop may be undone, so these aren't the activation energies of diffusion. Climbing-image nudged elastic bands (NEBs) ran towards the likeliest neighbouring minima. A saddle was sought at each hump, and any that converged was relaxed down both sides, until saddles, or NEBs with no hump, joined the two ends, or a few rounds had run. The lowest hops found are given, with each sort of end in turn. Rates are from harmonic transition-state theory with quantum modes and no thermal expansion, times Skodje and Truhlar's tunnelling factor for a parabolic barrier. A prefactor is one saddle's rate divided by exp(−barrier/kT), so it includes the zero-point energy, which the barrier leaves out. Every method's rate has r²SCAN's prefactor, in which any other mode within 15 cm⁻¹ of zero counts as 15. The modes are the whole cell's, at the lower cutoff. Structures and charges are r²SCAN's. In, Ga and Zn count as bonded to O within 2.65, 2.35 and 2.5 Å, and to H within 2.45, 2.2 and 2.25. A bond to O is broken or made if it passes that by 0.15 Å on both sides. Coordinates are in Å from the O, the vacant site, the H or the middle of two H.", "film's_making": "The film is modelled by 8 cubic, periodic and stoichiometric cells of 168 atoms, with no surface and no hydrogen of their own. A learned potential cooled each from a melt, at 10 K/ps from 1,900 to 700 K, in a swollen box that it then released, which left it less dense, with wider voids. r²SCAN relaxed the cells to zero pressure, though a cube keeps a shear stress of about 1 GPa, and aged them: it put a vacancy (neutral, and +2) or a proton at each O, or a hydride beside each metal atom, relaxed, undid that and relaxed again, and kept any form that was over 0.04 eV lower with no O–O or metal–metal bond. A wider search can still find lower ones. A sputtered or ALD film isn't made so, and its structure may differ.", "known_errors": "At 34 sites r²SCAN's search was repeated with twice the effort and another seed. Of their 50 lowest barriers, 37 stayed within 0.05 eV. The rest moved by a median of 24%, and three several-fold, mostly as the defect began in another form. At the full cutoff and with opposite finite differences, 12 hops' r²SCAN prefactors moved by 0.08 of a decade (root mean square; 20%), but the harmonic approximation itself wasn't tested. Converged again in cells eight times as large, in r²SCAN at the lower cutoff, 61 barriers moved by 0.10 eV (root mean square; 12% of their mean), and most where the defect rearranges the film widely. Nine more had saddles whose filled level lay over r²SCAN's conduction edge or within 0.3 eV of it, and at least four of those ionised. Even with their electrons kept at the defect, the nine fell by 25% on average (17% in HSE06 at those structures), and two by over 75%. At the same structures, 31 r²SCAN barriers differed in VASP by 0.05 eV (root mean square; 6%). Against the RPA at the same structures, 36 barriers of defects with H were on average 12% lower in r²SCAN, and 7 to 8% in HSE06 and DD-PBE0, while HISS's scattered by 12%. For 24 of bare vacancies, the root mean square difference was 5% in HSE06 and DD-PBE0, 10% in r²SCAN and 14% in HISS. ", "lab_check": "We found no measurement of single hops in a film, or of H⁻'s, so only H⁺'s long-range diffusion was tested. For H⁺ in crystalline In₂O₃, HSE06's diffusivity at 450 °C was 6 times the measured one, within our bar of 30 times, but its activation energy was 44% (0.21 eV) too high, which misses our bar of 25%. In amorphous InGaZnO₄, HSE06's diffusivity (a geometric mean of eight cells) was off from four measured ones by a factor of 12 (from the logarithms' root mean square), within the bar of 30, being about 12 times too low at 100 °C and 19 times too high at 400. Its activation energy was 54% (0.44 eV) over the slope through those four, which misses the bar of 25%, and the other methods' were 46 to 68% over. The search was widened after the first comparison, in which HSE06 had a factor of 14 and 61%. The four are from one study, by way of a later paper's figure, of films rich in H whose ratio we took to be 1:1:1, and don't lie on one line: deuterium's slope up to 200 °C is 0.89 eV, and H's from 300 °C is 1.29. In crystalline ZnO, where we set no bar as measured slopes disagree, HSE06's diffusivity at 300 °C was about 85 times two measured ones, which traps may lower. Models of films' anneals and transistors' drift that were built on like calculations have missed their tests against measurements.", "cell": {"atoms": "In24 Ga24 Zn24 O96", "side_Å": 13.91, "film's_density_g/cm³": 4.75}, "site": "cell 2, site 110, an O that was chosen at random, apart from its cell's others", "charges": [{"charge": "+1", "start": {"hydrogen_is": "a hydroxyl", "hydrogen": [{"nearest_O_Å": 0.981, "next_O_Å": 2.0, "between_those_O_Å": 2.98, "nearest_O's_metals": "Zn at 2.05 Å (5 O), In at 2.21 Å (5 O), In at 2.37 Å (6 O)", "Bader_charge_e": 0.59}]}, "search": "30 relaxations at neighbouring places, 61 NEBs and 72 saddles", "hops": [{"hop": "the proton moves to another O", "saddles_on_the_way": 1, "H_moves_Å": [1.16], "film's_change": {"furthest_move": "Zn by 0.55 Å", "move_over_0.5_Å": "1 Zn", "bonds_broken": "1 Zn–O", "bonds_made": "1 Ga–O and 1 Zn–O"}, "saddle": {"its_unstable_mode_moves_most": "H", "hydrogen": [{"nearest_O_Å": 1.176, "next_O_Å": 1.33, "between_those_O_Å": 2.51, "nearest_O's_metals": "Ga at 1.92 Å (4 O), Zn at 2.16 Å (4 O), In at 2.23 Å (5 O)", "Bader_charge_e": 0.62}], "atoms_within_3.5_Å_of_the_moving_H_xyz": "H 0.00 0.00 0.00; O -0.86 -0.39 -0.70; O 1.01 0.35 0.80; In 0.36 -2.12 -1.41; In 2.48 0.82 -0.70; Zn -2.69 0.11 0.32; O -1.94 -0.70 1.94; In -0.16 0.60 2.77; Ga -1.24 -0.10 -2.56; O -0.81 2.20 1.61; O 2.19 -1.17 -1.41; Zn 0.33 3.02 0.32; Zn -0.69 -2.31 1.90; Zn 2.50 -0.53 1.90; O 0.06 -3.21 0.39; O 1.57 2.67 -1.04; O 0.80 -1.27 3.06", "imaginary_wavenumber_cm⁻¹": 892}, "end": {"hydrogen_is": "a hydroxyl", "hydrogen": [{"nearest_O_Å": 0.973, "next_O_Å": 2.44, "between_those_O_Å": 3.35, "nearest_O's_metals": "Ga at 1.96 Å (4 O), Zn at 2.22 Å (4 O), In at 2.27 Å (5 O)", "Bader_charge_e": 0.58}]}, "end_over_the_start_eV": {"r²SCAN": 0.12, "HSE06": 0.15, "DD-PBE0": 0.14, "HISS": 0.13, "HSE06, relaxed": 0.15}, "barrier_eV": {"r²SCAN": 0.41, "HSE06": 0.5, "DD-PBE0": 0.55, "HISS": 0.59, "HSE06, relaxed": 0.5}, "barrier's_range_across_methods": {"eV": 0.18, "percent_of_their_mean": 36}, "zero-point_change_eV": -0.14, "rates": {"100 °C": {"prefactor_THz": 330.0, "log10_of_the_rate_per_second": {"r²SCAN": 8.9, "HSE06": 7.8, "DD-PBE0": 7.1, "HISS": 6.5, "HSE06, relaxed": 7.8}, "range_in_decades": 2.4, "H's_rate_over_D's": 4.7}, "250 °C": {"prefactor_THz": 84.0, "log10_of_the_rate_per_second": {"r²SCAN": 9.9, "HSE06": 9.2, "DD-PBE0": 8.6, "HISS": 8.2, "HSE06, relaxed": 9.1}, "range_in_decades": 1.7, "H's_rate_over_D's": 3.0}, "400 °C": {"prefactor_THz": 42.0, "log10_of_the_rate_per_second": {"r²SCAN": 10.5, "HSE06": 9.9, "DD-PBE0": 9.5, "HISS": 9.2, "HSE06, relaxed": 9.9}, "range_in_decades": 1.4, "H's_rate_over_D's": 2.4}}}, {"hop": "the proton moves to another O", "saddles_on_the_way": 3, "H_moves_Å": [3.78], "film's_change": {"furthest_move": "O by 0.81 Å", "move_over_0.5_Å": "3 O and 1 Zn", "bonds_broken": "1 Zn–O", "bonds_made": "1 Ga–O and 1 Zn–O"}, "saddle": {"its_unstable_mode_moves_most": "H", "hydrogen": [{"nearest_O_Å": 1.212, "next_O_Å": 1.27, "between_those_O_Å": 2.42, "nearest_O's_metals": "Zn at 2.04 Å (5 O), In at 2.10 Å (4 O), In at 2.10 Å (5 O)", "Bader_charge_e": 0.61}], "atoms_within_3.5_Å_of_the_moving_H_xyz": "H 0.00 0.00 0.00; O 0.73 -0.54 0.80; O -0.84 0.00 -0.96; Zn 0.02 -1.94 -0.50; O 1.62 -1.00 -1.88; In 2.15 0.86 1.45; O -1.70 -0.05 2.19; In -2.74 -0.55 0.30; O 2.30 1.60 -0.44; In -0.06 -1.40 2.55; O -1.75 -2.41 0.38; Zn -1.86 1.57 -1.83; In 0.04 -0.34 -3.07; O 0.80 1.94 2.63; Zn 3.04 0.31 -1.70", "imaginary_wavenumber_cm⁻¹": 1093}, "end": {"hydrogen_is": "a hydroxyl", "hydrogen": [{"nearest_O_Å": 0.978, "next_O_Å": 2.14, "between_those_O_Å": 2.85, "nearest_O's_metals": "In at 2.13 Å (5 O), Zn at 2.15 Å (5 O), In at 2.17 Å (4 O)", "Bader_charge_e": 0.59}]}, "end_over_the_start_eV": {"r²SCAN": 0.15, "HSE06": 0.22, "DD-PBE0": 0.23, "HISS": 0.25, "HSE06, relaxed": 0.22}, "barrier_eV": {"r²SCAN": 0.48, "HSE06": 0.55, "DD-PBE0": 0.61, "HISS": 0.67, "HSE06, relaxed": 0.54}, "barrier's_range_across_methods": {"eV": 0.18, "percent_of_their_mean": 32}, "zero-point_change_eV": -0.13, "other_saddles_that_slow_it": [{"over_r²SCAN's_highest_eV": {"r²SCAN": -0.08, "HSE06": -0.17, "DD-PBE0": -0.23, "HISS": -0.26}, "imaginary_wavenumber_cm⁻¹": 108, "zero-point_change_eV": -0.01, "prefactor_THz": {"100 °C": 2.8, "250 °C": 2.8, "400 °C": 2.8}}], "rates": {"100 °C": {"prefactor_THz": 400.0, "log10_of_the_rate_per_second": {"r²SCAN": 6.9, "HSE06": 7.0, "DD-PBE0": 6.3, "HISS": 5.6, "HSE06, relaxed": 7.1}, "range_in_decades": 1.5, "H's_rate_over_D's": 1.4}, "250 °C": {"prefactor_THz": 94.0, "log10_of_the_rate_per_second": {"r²SCAN": 8.5, "HSE06": 8.4, "DD-PBE0": 8.0, "HISS": 7.5, "HSE06, relaxed": 8.5}, "range_in_decades": 1.0, "H's_rate_over_D's": 1.4}, "400 °C": {"prefactor_THz": 46.0, "log10_of_the_rate_per_second": {"r²SCAN": 9.3, "HSE06": 9.3, "DD-PBE0": 9.0, "HISS": 8.6, "HSE06, relaxed": 9.3}, "range_in_decades": 0.7, "H's_rate_over_D's": 1.3}}, "notes": ["Its rates, and H's over D's (in r²SCAN), count the other saddle given too, while the barrier and the prefactor beside them are those of r²SCAN's highest alone. A height over it is from single points at both saddles, as the search left them, with spin tested only at a narrow gap. Relaxed HSE06 takes HSE06's."]}, {"hop": "the proton moves to another O", "saddles_on_the_way": 3, "H_moves_Å": [4.26], "film's_change": {"furthest_move": "O by 0.82 Å", "move_over_0.5_Å": "3 O and 1 Zn", "bonds_broken": "1 Zn–O", "bonds_made": "1 Ga–O and 1 Zn–O"}, "saddle": {"its_unstable_mode_moves_most": "O", "hydrogen": [{"nearest_O_Å": 1.015, "next_O_Å": 1.77, "between_those_O_Å": 2.78, "nearest_O's_metals": "Ga at 1.95 Å (4 O), Zn at 2.18 Å (4 O), In at 2.18 Å (4 O)", "Bader_charge_e": 0.63}], "moving_O's_metals": "Zn at 1.95 Å (4 O), Zn at 2.01 Å (5 O), In at 2.15 Å (5 O)", "atoms_within_3.5_Å_of_the_moving_O_xyz": "O 0.00 0.00 0.00; H 1.51 0.81 0.41; Zn -1.16 1.39 -0.72; Zn 0.64 -1.77 0.70; In 0.61 -0.54 -1.99; O 2.25 -1.21 -0.82; O 2.40 1.27 0.61; In -2.28 -0.63 1.52; O -0.46 1.24 -2.50; O -2.80 0.56 -0.11; O 1.70 -1.11 2.18; O -1.22 -2.47 1.52", "imaginary_wavenumber_cm⁻¹": 50}, "end": {"hydrogen_is": "a hydroxyl", "hydrogen": [{"nearest_O_Å": 0.978, "next_O_Å": 2.38, "between_those_O_Å": 2.84, "nearest_O's_metals": "Ga at 1.96 Å (4 O), Zn at 2.19 Å (4 O), In at 2.22 Å (4 O)", "Bader_charge_e": 0.6}]}, "end_over_the_start_eV": {"r²SCAN": 0.33, "HSE06": 0.41, "DD-PBE0": 0.43, "HISS": 0.45, "HSE06, relaxed": 0.4}, "barrier_eV": {"r²SCAN": 0.53, "HSE06": 0.57, "DD-PBE0": 0.6, "HISS": 0.61, "HSE06, relaxed": 0.56}, "barrier's_range_across_methods": {"eV": 0.08, "percent_of_their_mean": 14}, "zero-point_change_eV": 0.0, "rates": {"100 °C": {"prefactor_THz": 1.9, "log10_of_the_rate_per_second": {"r²SCAN": 5.2, "HSE06": 4.6, "DD-PBE0": 4.2, "HISS": 4.1, "HSE06, relaxed": 4.7}, "range_in_decades": 1.1, "H's_rate_over_D's": 1.1}, "250 °C": {"prefactor_THz": 1.8, "log10_of_the_rate_per_second": {"r²SCAN": 7.2, "HSE06": 6.7, "DD-PBE0": 6.5, "HISS": 6.4, "HSE06, relaxed": 6.8}, "range_in_decades": 0.8, "H's_rate_over_D's": 1.1}, "400 °C": {"prefactor_THz": 1.7, "log10_of_the_rate_per_second": {"r²SCAN": 8.3, "HSE06": 8.0, "DD-PBE0": 7.7, "HISS": 7.7, "HSE06, relaxed": 8.0}, "range_in_decades": 0.6, "H's_rate_over_D's": 1.1}}}]}, {"charge": "−1", "start": {"hydrogen_is": "H on metal", "hydrogen": [{"nearest_O_Å": 2.673, "its_metals": "In at 1.90 Å (5 O), In at 1.92 Å (5 O)", "Bader_charge_e": -0.46}]}, "search": "40 relaxations at neighbouring places, 20 NEBs and 30 saddles", "hops": [{"hop": "H moves among the metals", "saddles_on_the_way": 1, "H_moves_Å": [2.3], "film's_change": {"furthest_move": "Zn by 2.41 Å", "move_over_0.5_Å": "1 Zn and 3 O", "bonds_broken": "1 In–O, 2 Ga–O and 1 Zn–O", "bonds_made": "2 In–O and 2 Zn–O"}, "saddle": {"its_unstable_mode_moves_most": "H", "hydrogen": [{"nearest_O_Å": 2.483, "its_metals": "Zn at 1.63 Å (4 O)", "Bader_charge_e": -0.46}], "atoms_within_3.5_Å_of_the_moving_H_xyz": "H 0.00 0.00 0.00; Zn -1.43 -0.76 0.16; Ga 1.91 1.10 1.03; O 1.90 1.39 -0.79; In 0.37 1.00 -2.26; O -1.41 -1.37 -1.74; O -2.25 1.30 1.01; O 2.41 -0.61 1.44; O -0.64 2.55 -1.22; O -0.88 -2.73 0.68; In 0.06 -2.71 -1.25; O 0.77 1.74 2.31; Ga -1.05 2.00 2.29; O -3.06 -1.26 1.11", "imaginary_wavenumber_cm⁻¹": 159}, "end": {"hydrogen_is": "H on metal", "hydrogen": [{"nearest_O_Å": 2.452, "its_metals": "Zn at 1.60 Å (4 O), Ga at 2.07 Å (4 O)", "Bader_charge_e": -0.47}]}, "end_over_the_start_eV": {"r²SCAN": 0.49, "HSE06": 0.45, "DD-PBE0": 0.41, "HISS": 0.34, "HSE06, relaxed": 0.43}, "barrier_eV": {"r²SCAN": 0.98, "HSE06": 0.96, "DD-PBE0": 0.95, "HISS": 0.96, "HSE06, relaxed": 0.95}, "barrier's_range_across_methods": {"eV": 0.03, "percent_of_their_mean": 3}, "zero-point_change_eV": -0.02, "rates": {"100 °C": {"prefactor_THz": 40.0, "log10_of_the_rate_per_second": {"r²SCAN": 0.3, "HSE06": 0.6, "DD-PBE0": 0.7, "HISS": 0.7, "HSE06, relaxed": 0.7}, "range_in_decades": 0.4, "H's_rate_over_D's": 1.2}, "250 °C": {"prefactor_THz": 41.0, "log10_of_the_rate_per_second": {"r²SCAN": 4.1, "HSE06": 4.3, "DD-PBE0": 4.4, "HISS": 4.4, "HSE06, relaxed": 4.4}, "range_in_decades": 0.3, "H's_rate_over_D's": 1.1}, "400 °C": {"prefactor_THz": 41.0, "log10_of_the_rate_per_second": {"r²SCAN": 6.3, "HSE06": 6.4, "DD-PBE0": 6.5, "HISS": 6.4, "HSE06, relaxed": 6.5}, "range_in_decades": 0.2, "H's_rate_over_D's": 1.1}}}, {"hop": "from H on metal to a hydroxyl", "saddles_on_the_way": 1, "H_moves_Å": [1.5], "film's_change": {"furthest_move": "In by 0.73 Å", "move_over_0.5_Å": "1 In and 1 O", "bonds_broken": "2 In–O", "bonds_made": "2 Zn–O"}, "saddle": {"its_unstable_mode_moves_most": "H", "hydrogen": [{"nearest_O_Å": 1.35, "next_O_Å": 2.73, "between_those_O_Å": 2.86, "nearest_O's_metals": "Ga at 1.87 Å (4 O), In at 2.17 Å (5 O), In at 2.32 Å (5 O)", "its_metals": "In at 2.01 Å (4 O), In at 2.13 Å (5 O)", "Bader_charge_e": 0.0}], "atoms_within_3.5_Å_of_the_moving_H_xyz": "H 0.00 0.00 0.00; O 0.71 1.14 0.14; In -0.90 -1.78 -0.21; In -0.77 1.11 -1.65; Ga 0.89 1.11 2.00; O 1.31 -0.63 2.31; O 1.03 0.45 -2.59; O 2.72 -0.95 -0.70; Zn 2.08 -1.90 1.02; Ga 1.62 -1.24 -2.22; In 2.84 1.16 -0.25; O -1.72 2.53 -0.42; O 0.29 -2.45 -1.96; O 0.61 -3.09 0.74", "imaginary_wavenumber_cm⁻¹": 1196}, "end": {"hydrogen_is": "a hydroxyl", "hydrogen": [{"nearest_O_Å": 0.992, "next_O_Å": 2.62, "between_those_O_Å": 2.84, "nearest_O's_metals": "Ga at 1.89 Å (4 O), In at 2.19 Å (5 O), In at 2.59 Å (5 O)", "Bader_charge_e": 0.49}], "trapped_electrons": {"of_the_highest_filled_level": "In with 4 O has 19% (and gains 0.69 e), In with 5 O has 10% (and gains 0.37 e)", "closest_of_those_metals": "In–In at 3.02 Å, against 3.75 in the perfect film"}}, "end_over_the_start_eV": {"r²SCAN": 0.88, "HSE06": 0.79, "DD-PBE0": 0.85, "HISS": 0.97, "HSE06, relaxed": 0.78}, "barrier_eV": {"r²SCAN": 1.3, "HSE06": 1.29, "DD-PBE0": 1.36, "HISS": 1.47, "HSE06, relaxed": 1.29}, "barrier's_range_across_methods": {"eV": 0.18, "percent_of_their_mean": 14}, "zero-point_change_eV": -0.06, "rates": {"100 °C": {"prefactor_THz": 530.0, "log10_of_the_rate_per_second": {"r²SCAN": -2.9, "HSE06": -2.7, "DD-PBE0": -3.7, "HISS": -5.1, "HSE06, relaxed": -2.7}, "range_in_decades": 2.5, "H's_rate_over_D's": 3.3}, "250 °C": {"prefactor_THz": 220.0, "log10_of_the_rate_per_second": {"r²SCAN": 1.8, "HSE06": 1.9, "DD-PBE0": 1.2, "HISS": 0.2, "HSE06, relaxed": 1.9}, "range_in_decades": 1.8, "H's_rate_over_D's": 2.1}, "400 °C": {"prefactor_THz": 160.0, "log10_of_the_rate_per_second": {"r²SCAN": 4.5, "HSE06": 4.5, "DD-PBE0": 4.0, "HISS": 3.2, "HSE06, relaxed": 4.6}, "range_in_decades": 1.4, "H's_rate_over_D's": 1.7}}}]}], "note_on_the_runs": "A run of rough relaxations has up to four, with the time of all and the steps of the longest.", "run_times": ["rough r²SCAN relaxations of a search, in our DFT code, 21 runs (169 atoms): 100 to 760 s each on 8 vCPUs (AMD EPYC, Intel Xeon).", "rough r²SCAN bands, with their saddles and descents, in our DFT code, 81 runs (169 atoms): 168 to 3,337 s each on 8 vCPUs (AMD EPYC, Intel Xeon).", "r²SCAN saddle search and single point, in our DFT code, 5 runs (169 atoms): 320 to 449 s each on 8 vCPUs (AMD EPYC, Intel Xeon).", "single points in HSE06, DD-PBE0, HISS, with the search for lower states, in our DFT code, 10 runs (169 atoms): 45 to 64 s each on one H200.", "HSE06 saddle search and single point, in our DFT code, 5 runs (169 atoms): 31 to 37 s each on one H200.", "r²SCAN relaxation and single point, in our DFT code, 5 runs (169 atoms): 235 to 294 s each on 8 vCPUs (AMD EPYC).", "HSE06 relaxation and single point, in our DFT code, 5 runs (169 atoms): 24 to 43 s each on one H200.", "the whole cell's rough r²SCAN force constants, by finite differences, in our DFT code, 7 runs (169 atoms): 210 to 289 s each on one H200.", "the whole cell's rough r²SCAN force constants, by finite differences, in our DFT code (169 atoms): 235 s on one H100.", "single points in r²SCAN, HSE06, DD-PBE0, HISS, with the search for lower states, in our DFT code, 2 runs (169 atoms): 57 to 66 s each on one H100."]}